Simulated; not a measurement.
{"formula": "C20H13Br2P", "space_group": "P-1", "property": "spin–orbit splittings at the band edges", "method": {"name": "r²SCAN with spin–orbit coupling", "program": "dft", "known_error": "In our tests on 11 semiconductors with no atom heavier than tellurium, r²SCAN's split-off energies were typically 5% under the measured ones (in Carrier and Wei, arXiv:cond-mat/0403409), while its gaps are usually too narrow, and its spin splittings have had only one test against measurement (Sakano et al., arXiv:1205.3005)."}, "notes": ["The bands, and so the gap, were made self-consistent with spin–orbit coupling, with no atom moved.", "The crystal has an inversion, which with time reversal keeps every level twofold, so no band's spins are split.", "Coordinates of k are in the reciprocal axes of the conventional cell.", "The remaining notes are on the crystal's structure and ground state.", "In a crystal of molecules, the gap in r²SCAN+rVV10 was typically 35 to 45% narrower than by G₀W₀ in our tests."], "values": {"r²SCAN_gap_without_the_coupling_eV": 3.04, "r²SCAN_gap_with_the_coupling_eV": 3.04, "valence_top_at": "zone-boundary point k = (−0.5, 0.5, 0.5)", "conduction_bottom_at": "zone-boundary point k = (0, 0.5, −0.5)", "valence_spin_splitting_meV": 0, "valence_spin_splitting_coefficient_α_eV_Å": 0, "conduction_spin_splitting_meV": 0, "conduction_spin_splitting_coefficient_α_eV_Å": 0}, "structure": {"cell": {"a": 9.413, "b": 9.997, "c": 10.386, "alpha": 100.32, "beta": 108.76, "gamma": 110.04}, "sites": [["C", "2i", 0.0197, 0.0139, 0.2464], ["C", "2i", 0.017, 0.8798, 0.2685], ["C", "2i", 0.0906, 0.1989, 0.6751], ["C", "2i", 0.086, 0.9317, 0.7204], ["C", "2i", 0.0902, 0.4383, 0.1534], ["C", "2i", 0.0965, 0.6775, 0.2781], ["C", "2i", 0.1172, 0.8043, 0.243], ["C", "2i", 0.1635, 0.3413, 0.1353], ["C", "2i", 0.1793, 0.5793, 0.2612], ["C", "2i", 0.1939, 0.1422, 0.6404], ["C", "2i", 0.1924, 0.0093, 0.6644], ["C", "2i", 0.2276, 0.5247, 0.7714], ["C", "2i", 0.2702, 0.6559, 0.7347], ["C", "2i", 0.3161, 0.5286, 0.9102], ["C", "2i", 0.328, 0.3828, 0.2251], ["C", "2i", 0.3443, 0.6175, 0.3509], ["C", "2i", 0.3995, 0.7899, 0.8362], ["C", "2i", 0.4191, 0.5216, 0.3335], ["C", "2i", 0.4454, 0.6623, 0.0105], ["C", "2i", 0.4877, 0.7933, 0.9735], ["H", "2i", 0.0379, 0.5938, 0.9171], ["H", "2i", 0.1053, 0.0757, 0.2061], ["H", "2i", 0.0836, 0.8268, 0.7365], ["H", "2i", 0.0919, 0.2335, 0.0501], ["H", "2i", 0.2017, 0.6534, 0.6272], ["H", "2i", 0.2733, 0.1988, 0.5925], ["H", "2i", 0.2723, 0.9646, 0.6357], ["H", "2i", 0.2828, 0.4273, 0.9398], ["H", "2i", 0.3865, 0.3081, 0.2121], ["H", "2i", 0.4318, 0.8911, 0.8064], ["H", "2i", 0.4099, 0.1029, 0.948], ["H", "2i", 0.4532, 0.4459, 0.595], ["H", "2i", 0.5129, 0.6647, 0.1181], ["P", "2i", 0.049, 0.3546, 0.6367], ["Br", "2i", 0.2678, 0.8841, 0.1618], ["Br", "2i", 0.4723, 0.8041, 0.504]], "relaxed_in": "r²SCAN+rVV10", "starting_structure": "a measured one from the Crystallography Open Database"}, "ground_state": {"method": "r²SCAN+rVV10", "program": "dft", "energy_above_hull_meV_per_atom": 219, "magnetic_order": "none"}, "notes_on_the_results": {"notes": ["Without the coupling, neither edge is a threefold level that lies clear of the other bands, so no split-off energy is given."]}, "run_times": {"this_property": ["r²SCAN single point, 2 runs (72 atoms): 23 s (4×4×4 k-mesh) and 29 s (18 k-points) on 16 vCPUs.", "r²SCAN single point with band energies, 2 runs (72 atoms, 18 k-points): 41 s (bands at 29 k-points) and 1.9 min (bands at 68 k-points) on 16 vCPUs (Intel Xeon).", "r²SCAN+SOC single point with band energies (72 atoms, 18 k-points, with a search for the band edges over many further k-points): 86 s on 16 vCPUs (Intel Xeon).", "Together these used 79 vCPU-minutes."]}}